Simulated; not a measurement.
{"material": "amorphous Sb₂₈Ge₁₀Se₄₂S₂₀", "nominal_atomic_percent": {"Ge": 10.0, "S": 20.0, "Sb": 28.0, "Se": 42.0}, "how_its_cells_were_made": "A learned potential (a NEP) cooled 6 melts of about 100 atoms (starting temperature 1200 K) at 0.7 K/ps, under 0.3 GPa, and another, PET-MAD, annealed them. VASP, in r²SCAN+rVV10 without spin, then relaxed each glass's atoms and volume at 0 K. The melts were cooled under a load, which was chosen to bring six trial glasses near their measured densities. So fast a quench leaves more disorder than a real glass has, and the composition may really crystallise or unmix.", "cell": "Number 3 of 6. One cell's values scatter about the glass's.", "atoms_in_the_cell": {"Ge": 10, "S": 20, "Sb": 28, "Se": 42}, "structure": {"method": "A learned potential's quench, last relaxed in r²SCAN+rVV10 by our DFT code.", "cubic_cell_side_angstrom": 14.376, "positions_angstrom": {"Ge": [[9.2, 8.98, 12.97], [9.44, 11.31, 10.47], [7.6, 9.97, 1.52], [2.45, 1.47, 3.24], [1.45, 13.29, 1.92], [4.32, 2.24, 6.2], [12.49, 4.37, 13.78], [7.66, 0.59, 5.87], [1.0, 10.0, 6.01], [12.59, 11.41, 6.66]], "S": [[6.89, 12.84, 5.96], [13.91, 13.77, 11.53], [9.52, 7.18, 11.7], [10.86, 12.69, 11.45], [9.82, 0.99, 6.44], [7.88, 10.45, 11.84], [2.74, 0.92, 7.0], [0.94, 3.05, 3.69], [5.43, 13.26, 2.49], [10.55, 9.78, 9.34], [5.6, 14.24, 11.05], [10.47, 7.12, 3.6], [8.37, 8.15, 0.46], [6.59, 7.21, 4.31], [1.57, 13.98, 4.06], [12.13, 3.88, 5.94], [8.72, 4.78, 5.42], [8.49, 12.81, 9.12], [2.09, 6.3, 11.38], [13.85, 13.03, 0.97]], "Sb": [[4.48, 11.08, 3.02], [1.33, 14.28, 9.91], [11.8, 7.14, 0.89], [5.0, 4.24, 0.99], [6.92, 4.44, 10.93], [7.89, 0.26, 11.78], [4.2, 8.86, 6.08], [10.25, 1.97, 4.16], [8.81, 7.25, 5.42], [6.46, 4.77, 4.36], [12.9, 11.89, 10.3], [11.36, 1.64, 12.26], [12.05, 9.04, 4.02], [12.97, 0.9, 1.55], [1.27, 3.06, 7.17], [4.6, 1.85, 12.14], [6.1, 12.98, 0.16], [1.86, 8.61, 10.57], [9.6, 12.08, 3.81], [6.32, 12.07, 8.26], [1.33, 5.15, 2.43], [2.35, 11.45, 12.51], [13.72, 4.53, 10.07], [11.69, 8.19, 11.05], [10.45, 3.78, 7.78], [2.68, 6.78, 13.72], [12.73, 6.25, 6.36], [6.1, 7.98, 9.51]], "Se": [[2.52, 0.84, 0.96], [10.34, 10.89, 6.12], [10.75, 0.65, 0.32], [3.88, 5.81, 2.78], [3.45, 4.38, 6.63], [1.84, 4.31, 0.03], [1.85, 8.04, 5.05], [0.36, 5.84, 7.96], [11.44, 9.7, 13.19], [12.32, 4.59, 1.74], [7.74, 10.12, 3.88], [13.74, 2.54, 12.97], [10.44, 4.04, 12.67], [7.4, 4.52, 1.95], [11.92, 0.0, 3.81], [13.36, 6.51, 13.21], [2.38, 11.87, 9.94], [3.83, 7.53, 8.3], [4.69, 3.45, 10.09], [13.71, 8.3, 2.12], [6.43, 2.02, 7.3], [13.69, 9.51, 7.67], [2.17, 11.06, 1.73], [8.5, 2.37, 10.37], [5.32, 9.73, 0.97], [4.67, 1.87, 3.87], [2.32, 0.71, 12.18], [14.01, 11.46, 4.71], [7.86, 1.02, 3.57], [0.43, 9.71, 12.58], [3.94, 9.39, 11.97], [5.18, 6.09, 13.51], [1.47, 3.1, 9.79], [11.17, 10.74, 2.28], [7.17, 0.99, 14.26], [7.02, 9.59, 7.62], [10.93, 6.4, 8.21], [7.24, 5.75, 8.67], [8.5, 12.02, 0.72], [12.77, 13.29, 8.06], [2.97, 11.14, 6.62], [12.3, 2.55, 9.21]]}}, "density": {"method": "The volume that VASP's r²SCAN+rVV10 gave after the learned potential's quench.", "known_error": "It was about 4% under the measured density in 32 chalcogenide glasses and films.", "g_per_cm3": 4.52}, "thermal_conductivity": {"method": "Calculated by the harmonic theory of Allen and Feldman, in r²SCAN+rVV10 without spin, by our plane-wave PAW DFT code. That relaxed the cell's atoms again at its volume, to 0.003 eV/Å, and found its force constants by perturbation theory, at 300 eV and Γ. They were interpolated to 4×4×4 wavevectors, with the long-ranged forces of the Born charges. A mode's diffusivity sums its couplings to the others by the heat flux, and we gave that sum's delta function a Gaussian's standard deviation of 0.41 meV, which is four spacings of the lower half of the modes. The modes have Bose–Einstein statistics, and the structure is frozen at every temperature. Anharmonicity, the long free paths of sound waves, any electrons' heat and a film's interfaces are left out.", "known_error": "It usually reads low, and it failed its check on changes. For about 35 chalcogenide glasses and films at room temperature, it gave a median of about 0.75 of the measured value, and 0.6 to 1.15 for eight in ten. Most bulk selenides read about 0.7, as did Ge₂Sb₂Te₅, the best-measured film, while one laboratory's films and two Te-rich glasses mostly read high. It followed the changes among bulk Ge–Ga–Se glasses, but among like tellurides it did worse than assuming none. Other temperatures are unchecked, and many such glasses soften or crystallise below 600 K.", "at_300_k_w_per_m_k": 0.144, "along_x_y_and_z_at_300_k_w_per_m_k": [0.162, 0.143, 0.129], "by_temperature_w_per_m_k": {"100 K": 0.129, "150 K": 0.138, "200 K": 0.141, "250 K": 0.143, "300 K": 0.144, "400 K": 0.146, "500 K": 0.146, "600 K": 0.146}}, "dielectric_response": {"method": "Perturbation theory in r²SCAN+rVV10 by our DFT code, on one shifted k-point, with the ions' part from the harmonic modes at Γ. One soft mode can dominate that part in a cell.", "known_error": "These weren't checked against measurements, and defect levels in a quenched cell's gap can inflate them. In 99 chalcogenide cells the electronic constant was a median 6% above that of a method in VASP, and the static one 9%.", "electronic_dielectric_constant": 7.66, "static_dielectric_constant": 13.7, "mean_born_charges_e": {"Ge": 2.56, "S": -1.83, "Sb": 2.81, "Se": -1.61}}, "run_times": ["r²SCAN+rVV10 relaxation, perturbation theory with a field and Allen–Feldman sums in our DFT code (100 atoms): 635 s on 16 vCPUs (AMD EPYC)."]}